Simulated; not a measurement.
{"formula": "AuBrF2", "space_group": "C2/m", "property": "relaxed structure and formation energy", "method": {"name": "r²SCAN+rVV10", "program": "our DFT code", "known_error": "On crystals of molecules or chains in our tests, it missed measured formation enthalpies by 0.07 eV per atom and volumes by 3% on average; but in 131 F-rich crystals, r²SCAN+rVV10, mostly without a U, made every volume smaller than the measured one, by 6% on average. Its competing phases and elements may have used any of our builds. Put on one zero, their energies agreed within 0.13 meV per atom in nine of ten, but about one magnetic run in fifty ended in another state."}, "notes": ["The values with spin–orbit coupling rest on a further run, with no atom moved. All the others leave it out. In our tests on six compounds, our DFT code and VASP differed by 0.01 eV per atom on average in the coupling's effect on the formation energy.", "The hull is built from a list of measured and predicted phases of these elements, in the same method. Most of those were relaxed by a learned potential and then loosely by DFT, which in a few left the potential's cell as it was.", "In our tests the cohesive energies of 22 transition metals missed by 0.4 eV per atom on average, and a compound carries its elements' errors in proportion.", "The cohesive energy is relative to free atoms, and not to free molecules.", "The formation energy is relative to fcc Au, solid Br₂ and F₂ molecules.", "Another structure of this formula may hold other molecules, as an isomer does, and then isn't a form of the same compound."], "caution": "Some of these results are doubtful; see the notes after them.", "values": {"formation_energy_eV_per_atom": -0.86, "energy_above_hull_meV_per_atom": 7, "cohesive_energy_eV_per_atom": 2.63, "band_gap_eV": 1.58, "gap_is_direct": false, "least_direct_gap_eV": 1.7, "density_g_per_cm3": 6.72, "volume_Å3_per_atom": 19.44, "magnetic_order": "none", "formation_energy_with_spin_orbit_eV_per_atom": -0.876, "band_gap_with_spin_orbit_eV": 1.55, "least_direct_gap_with_spin_orbit_eV": 1.65, "dimensions_of_bonding": 0, "is_polar": false, "nearest_neighbours_Å": {"Au–F": 1.95, "Au–Br": 2.42}, "neighbours": {"Au": "2 F at 1.95 Å (88° apart) and 2 Br at 2.42 Å [AuF₂Br₂ square]", "Br": "2 Au at 2.42 Å (92° apart)", "F": "1 Au at 1.95 Å"}, "shortest_distances_of_other_pairs_Å": {"Au–Au": 3.48}, "lowest_mixture_of_other_formulas": [{"formula": "AuF3", "space_group": "P6_122", "share_of_atoms": 0.667, "formation_energy_eV_per_atom": -1.153, "structure_is_from": "the Materials Project"}, {"formula": "AuBr3", "space_group": "P2_1/c", "share_of_atoms": 0.333, "formation_energy_eV_per_atom": -0.172, "structure_is_from": "the Materials Project"}], "energy_above_that_mixture_meV_per_atom": -34}, "structure": {"cell": {"a": 6.864, "b": 9.87, "c": 4.743, "beta": 104.48}, "sites": [["Au", "4g", 0, 0.1762, 0], ["Br", "4i", 0.1998, 0, 0.2907], ["F", "8j", 0.1598, 0.318, 0.2352]], "relaxed_in": "r²SCAN+rVV10", "before_relaxation": {"source": "a calculated one, made by putting other elements into a structure from the Materials Project or the Crystallography Open Database and relaxing it with the learned potential PET-OMat", "space_group": "C2/m", "cell": {"a": 6.937, "b": 10.521, "c": 5.888, "beta": 107.95}, "sites": [["Au", "4g", 0, 0.1661, 0], ["Br", "4i", 0.1978, 0, 0.2574], ["F", "8j", 0.1671, 0.2979, 0.2064]]}}, "notes_on_the_results": {"notes": ["DFT reaches this structure both by itself and after a learned potential has taken the relaxation's first steps. No distortion of lower symmetry was looked for, except any that an order of spins or orbitals brings, so the crystal may be unstable against one.", "Through its 2 Br and 2 F, Au shares an edge with 1 Au.", "The strongest bonds, judged by their lengths, form separate Au₂Br₂F₄ groups, and the shortest contact between those is Au–F at 2.83 Å.", "The crystal lies 7 meV per atom above another structure of this formula, one from OQMD in space group Pnna. That structure has a formation energy of −0.867 eV per atom and 18.6 Å³ per atom, and is listed with 16 atoms in its primitive cell. On its own mesh of k-points, that structure's gap is 1.9 eV in r²SCAN+rVV10.", "No moments survive from a start with parallel spins.", "The band gap is indirect, from a point near k = (0.06, 1, 0.16) to the zone-boundary point k = (0, 1, 0.5). The least direct gap lies at the zone-boundary point k = (0, 1, 0.5). Here k is in the reciprocal axes of the conventional cell.", "In our tests on crystals of molecules, so narrow a gap in r²SCAN+rVV10 was typically 25 to 40% narrower than HSE06's."]}, "run_times": {"relaxation_and_ground_state": ["Our DFT code, r²SCAN+rVV10 single point, 3 runs (8 atoms): from 11 s (60 k-points, spin-polarised) to 15 s (48 k-points, spin-polarised) on 4 vCPUs (Intel Xeon), summing to 38 s.", "Our DFT code, r²SCAN+rVV10 relaxation, 3 runs (8 atoms): from 17 s (45 k-points, 8 steps) to 29 s (60 k-points, 10 steps) on 4 vCPUs (Intel Xeon), summing to 65 s.", "Our DFT code, r²SCAN+rVV10 relaxation (8 atoms, 288 k-points, 2 steps): 9 s on 16 vCPUs (Intel Xeon).", "Our DFT code, r²SCAN+rVV10 single point with band energies (8 atoms, 80 k-points, bands at 118 k-points): 7 s on 16 vCPUs (Intel Xeon).", "Our DFT code, r²SCAN+rVV10 single point with band energies, 2 runs (8 atoms, 80 k-points): 13 s (bands at 26 k-points) and 14 s (bands at 20 k-points) on 4 vCPUs (Intel Xeon).", "Our DFT code, r²SCAN+rVV10+SOC single point with band energies (8 atoms, 45 k-points, bands at 11 k-points): 5 s on 16 vCPUs (Intel Xeon).", "Together these used 14 vCPU-minutes."]}}